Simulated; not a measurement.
{"formula": "BaCuZn2", "space_group": "R3m", "property": "relaxed structure and formation energy", "method": {"name": "r²SCAN", "program": "dft", "known_error": "On alloys and other crystals with few anions or none in our tests, it missed measured formation enthalpies by 0.05 eV per atom and volumes by 1.5% on average. Its competing phases and elements may have used any of our builds. Put on one zero, their energies agreed within 0.13 meV per atom in nine of ten, but about one magnetic run in fifty ended in another state."}, "notes": ["A learned potential took the relaxation's first steps, and DFT finished it. No distortion of lower symmetry was looked for, except any that an order of spins or orbitals brings, so the crystal may be unstable against one.", "The hull is built from a list of measured and predicted phases of these elements, in the same method. Most of those were relaxed by a learned potential and then loosely by DFT, which in a few left the potential's cell as it was.", "In our tests the cohesive energies of 22 transition metals missed by 0.4 eV per atom on average, and a compound carries its elements' errors in proportion.", "The states at the Fermi level are averaged over about 0.1 eV.", "A label such as Zn1 counts that element's sites, in the structure's order.", "The formation energy is relative to bcc Ba, fcc Cu and hcp Zn."], "values": {"formation_energy_eV_per_atom": -0.187, "energy_above_hull_meV_per_atom": 7, "cohesive_energy_eV_per_atom": 2.41, "band_gap_eV": 0.0, "states_at_fermi_level_per_eV_per_atom": 0.52, "unenhanced_sommerfeld_coefficient_mJ_per_K2_per_mol_of_atoms": 1.22, "density_g_per_cm3": 5.87, "volume_Å3_per_atom": 23.47, "magnetic_order": "none", "dimensions_of_bonding": 3, "is_polar": true, "nearest_neighbours_Å": {"Cu–Zn": 2.51, "Zn–Zn": 2.55, "Ba–Cu": 3.22}, "neighbours": {"Ba": "4 Cu (1 at 3.22 and 3 at 3.57 Å) and 10 Zn at 3.24 to 3.91 Å", "Cu": "6 Zn (3 at 2.51 and 3 at 2.60 Å) and 4 Ba (1 at 3.22 and 3 at 3.57 Å)", "Zn1": "3 Cu at 2.51 Å, 3 Zn at 2.55 Å and 6 Ba (3 at 3.73 and 3 at 3.91 Å)", "Zn2": "3 Zn at 2.55 Å, 3 Cu at 2.60 Å and 4 Ba (1 at 3.24 and 3 at 3.56 Å)"}, "lowest_mixture_of_other_formulas": [{"formula": "BaCu2Zn3", "space_group": "Cmcm", "share_of_atoms": 0.562, "formation_energy_eV_per_atom": -0.19, "structure_is_from": "Alexandria"}, {"formula": "Ba2Zn3", "space_group": "Immm", "share_of_atoms": 0.312, "formation_energy_eV_per_atom": -0.215, "structure_is_from": "Alexandria"}, {"formula": "BaCu2Zn", "space_group": "R-3m", "share_of_atoms": 0.125, "formation_energy_eV_per_atom": -0.129, "structure_is_from": "Alexandria"}], "energy_above_that_mixture_meV_per_atom": 3}, "structure": {"cell": {"a": 4.335, "c": 17.305}, "sites": [["Ba", "3a", 0, 0, 0], ["Cu", "3a", 0, 0, 0.1861], ["Zn", "3a", 0, 0, 0.5071], ["Zn", "3a", 0, 0, 0.8129]], "relaxed_in": "r²SCAN", "before_relaxation": {"source": "a calculated one from the Alexandria database", "space_group": "R3m", "cell": {"a": 4.398, "c": 17.412}, "sites": [["Ba", "3a", 0, 0, 0], ["Cu", "3a", 0, 0, 0.1883], ["Zn", "3a", 0, 0, 0.5105], ["Zn", "3a", 0, 0, 0.8111]]}}, "notes_on_the_results": {"notes": ["The crystal lies 7 meV per atom above another structure of this formula, one from Alexandria in space group P2_1/m. That structure has a formation energy of −0.194 eV per atom and 22.6 Å³ per atom, and is listed with 8 atoms in its primitive cell. On its own mesh of k-points, that structure's gap is zero in r²SCAN.", "No lower state came from starting with parallel spins."]}, "run_times": {"relaxation_and_ground_state": ["The learned potential PET-MAD, first guess at the structure, which DFT may not use (4 atoms): 18 s on 4 vCPUs (AMD EPYC).", "r²SCAN single point, 4 runs (4 atoms): from 10 s (320 k-points, light settings) to 17 s (320 k-points, spin-polarised, light settings) on 4 vCPUs (Intel Xeon), summing to 52 s.", "r²SCAN relaxation (4 atoms, 500 k-points, 4 steps): 20 s on 4 vCPUs (Intel Xeon).", "r²SCAN relaxation (4 atoms, 2,560 k-points, 4 steps): 19 s on 16 vCPUs (Intel Xeon).", "r²SCAN single point with band energies (4 atoms, 500 k-points, bands at 264 k-points): 21 s on 4 vCPUs (Intel Xeon).", "Together these used 12 vCPU-minutes."]}}